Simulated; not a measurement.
{"formula": "CsDyCdSe3", "space_group": "Cmcm", "property": "an insulator's band gap by Slater's half-occupation idea, a semilocal stand-in for GW", "method": {"name": "the DFT-1/2 method, starting from the crystal as relaxed in r²SCAN+rVV10", "program": "VASP 6.6.1; Quantum ESPRESSO 7.5 for the free atoms' tabulated potentials", "run_in": "PBEsol-1/2", "in_general": "Ferreira, Marques and Teles's method (2008) adds to PBEsol the change in an atom's potential on losing half an electron, cut off to give the widest gap. It is self-consistent, without spin–orbit coupling. Against Tran and Blaha's measured gaps (2017), ours average 0.3 eV too wide for 32 semiconductors (at worst 1.0), and too narrow for five wide-gap oxides (0.5), seven wide-gap halides (1.0), and copper(I) oxide and halides (0.9). Quantum ESPRESSO's atomic code gives that change in the potential, and VASP the levels. Our own scripts trim the change, add it to the PAW data, choose the shells and radii, and find the band edges.", "caveats": ["Its base functional and its rule for d shells were kept here partly because the alternatives overshot measured gaps further, and this crystal may have been among those compared.", "Our PAW files hold the 4f electrons of Dy in the core, as those of a trivalent ion, so its 4f moments and levels are left out unless a method treats that shell by name."]}, "values": {"band_gap_in_PBEsol-1/2_in_eV": 3.48, "excess_of_the_least_direct_gap_over_the_band_gap_in_PBEsol-1/2_in_eV": 0}, "structure": {"cell": {"a": 4.239, "b": 15.825, "c": 11.058}, "sites": [["Cs", "4c", 0, 0.257, 0.25], ["Dy", "4a", 0, 0, 0], ["Cd", "4c", 0, 0.543, 0.25], ["Se", "4c", 0, 0.9407, 0.25], ["Se", "8f", 0, 0.3792, 0.5439]], "relaxed_in": "r²SCAN+rVV10", "starting_structure": "a measured one from the Crystallography Open Database"}, "notes_on_the_results": {"notes": ["Band gap in PBEsol-1/2, by VASP, on the structure that r²SCAN+rVV10 gave: 3.48 eV, direct, at Γ.", "In plain PBEsol, the valence top's projection on the atoms' orbitals is 88% Se p. Half an electron was taken from Se 4p.", "The radius was scanned on a coarser k-mesh, where plain PBEsol gives a gap of 2.03 eV. With Se 4p's potential cut off at 1.66, 1.94 and 2.27 Å, the gap is 3.17, 3.46 and 3.38 eV, so 2.03 Å was taken, at the peak of a curve through those.", "With the correction, the projection is 87% Se p at the valence top, and 42% Cd s, 22% Se p and 20% Se s at the conduction bottom. Only 56% of the bottom projects on the atoms' orbitals, so much of it lies outside their spheres, which those shares don't show.", "Band gap in r²SCAN+rVV10 itself, by our DFT code in the ground state: 2.63 eV, indirect, from Γ to the zone-boundary point k = (0, 1, 0). Here k is in the reciprocal axes of the conventional cell."]}, "run_times": {"this_calculation": ["VASP, PBEsol-1/2 ground state and band-edge search, with the coarser runs that choose the correction (12 atoms, 24 k-points): 4.1 min on 16 vCPUs (AMD EPYC)."]}}